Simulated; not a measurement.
{"formula": "Sr2Pd4Ga3Si", "space_group": "P-4m2", "property": "optical response and colour of a metal", "method": {"name": "r²SCAN", "program": "dft", "known_error": "In our tests on 21 metals, its reflectance near 633 nm missed the measured one by 4 percentage points in the median, but by 19 to 28 in copper, TiN and AuAl₂, and in an earlier test by 38 in VN."}, "notes": ["The spectrum is that of independent particles, without local fields or spin–orbit coupling. The free electrons' damping isn't calculated, but taken as 0.1 eV. The transitions between bands are smeared by 0.1 eV, and their lifetimes, which would smooth peaks and dips, are left out.", "A reflectance is a flat surface's at normal incidence, and the colour is that of its mirror reflection in daylight. They and ε are means over polarisations. The film is free-standing and has that mean ε, and the sunlight is AM1.5G. The sphere is far smaller than the wavelength, and a value for a range is a mean over photon energy.", "The lowest plasmon is taken as the first energy at which ε₁ rises through zero with an ε₂ under 2, or under 5 if that zero is sharp. The strongest peak of energy loss can lie far higher. Over 8 eV ε₁ often grazes zero, so the plasmon can be many eV wide, and another zero could have counted. Its energy hasn't been tested against measurement."], "values": {"unscreened_plasma_energy_of_free_electrons_eV": 4.59, "least_unscreened_plasma_energy_over_polarisations_eV": 3.13, "polarisation_of_plasmon_and_onset": "across c", "lowest_plasmon_eV": 11.91, "interband_onset_eV": null, "reflectance_percent": {"450 nm": 54, "550 nm": 70, "633 nm": 73, "650 nm": 73}, "permittivity_at_633_nm": {"ε1": -14, "ε2": 12}, "interband_ε2": {"0.5 eV": 97, "0.75 eV": 55, "1 eV": 40, "1.25 eV": 27, "1.5 eV": 21, "2 eV": 11, "3 eV": 4.9, "5 eV": 5.1}, "plasmonic_quality_−ε1/ε2_at_633_nm": 1.2, "colour_CIELAB": {"L*": 87, "a*": -2, "b*": 12, "C*": 12}, "sunlight_absorbed_by_an_opaque_piece_percent": 29, "daylight_through_a_10_nm_film_percent": 39, "width_of_hyperbolic_range_eV": 0.0, "absorption_of_a_small_sphere_in_water_um2_per_um3": {"400 to 700 nm": 34, "700 to 1350 nm": 4.0}, "mean_interband_ε2_from_800_to_2500_nm": 42}, "structure": {"cell": {"a": 4.433, "c": 9.973}, "sites": [["Sr", "2g", 0, 0.5, 0.2498], ["Pd", "1a", 0, 0, 0], ["Pd", "1b", 0.5, 0.5, 0], ["Pd", "2g", 0, 0.5, 0.6198], ["Ga", "1c", 0.5, 0.5, 0.5], ["Ga", "2g", 0, 0.5, 0.8775], ["Si", "1d", 0, 0, 0.5]], "relaxed_in": "r²SCAN", "starting_structure": "a calculated one from the Alexandria database"}, "ground_state": {"method": "r²SCAN", "program": "dft", "energy_above_hull_meV_per_atom": 38, "magnetic_order": "none"}, "notes_on_the_results": {"notes": ["The free electrons' plasma energy is 4.59 eV (5.2 across c and 3.1 along c). The plasmon is given for light polarised across c, where the crystal conducts best. That polarisation's ε₁ first rises through zero at 4.43 eV, but with an ε₂ of 3.9 that is too damped to count as a plasmon. With such a loss a zero counts only if its width is under a fifth of its energy, and this one's width is 2.73 eV. The lowest zero that is sharp, or has little loss, is the plasmon at 11.91 eV.", "Up to 8 eV, the mean ε₂ of the transitions between bands has a local peak of 5.3 at 5.2 eV. For light polarised across c, the ε₂ of the transitions between bands is already over 1 at 0.3 eV, the lowest energy that is looked at, so no onset is given. A clear window, in which it stays under 1 just above the plasmon, is looked for only where the plasmon lies under 5 eV.", "The absorption of a small sphere of it in water has no strong, clear peak between 0.5 and 5 eV. The sphere's plasmon needs ε₁ near −3.5 and a small ε₂.", "From 5.19 eV to 6.42 eV, ε₁ is negative for one polarisation and positive for another, and that is the widest of several such stretches. But to count as hyperbolic it has to be larger in size than ε₂ in both, and no such range is 0.05 eV wide. Within that stretch it comes nearest at 5.58 eV, where ε is 0.72 + 4.4i across c and −0.83 + 5.2i along c."]}, "run_times": {"this_property": ["r²SCAN single point with independent-particle optics (10 atoms, 294 k-points, 147-point k-mesh for the optics, 158 bands, k·p interpolation between the k-points): 90 s on 4 vCPUs (AMD EPYC)."]}}